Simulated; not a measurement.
{"material": "amorphous Ge₃₆Hf₂₇Ta₂₆Si₁₁ oxide", "family": "optical oxide films and glasses", "design": {"base": "Ge", "second": "Hf", "second_percent": 27, "third": "Ta", "third_percent": 26, "fourth": "Si", "fourth_percent": 11}, "nominal_atomic_percent": {"Ge": 11.5, "Hf": 8.63, "O": 68.05, "Si": 3.51, "Ta": 8.31}, "method": "One cell of this glass, which learned potentials quenched from the melt and DFT then relaxed. One cell's values scatter about the glass's. Springs kept the hot anions from pairing. So fast a quench leaves more disorder than a real glass has, and the composition may really crystallise or unmix. VASP then calculated the cells in r²SCAN+rVV10 at one k-point, without spin. A cell counts as relaxed if no force is over 0.15 eV/Å. A learned potential proposes how the ions follow a strain or a field, and directions in which it slides are pinned. That can leave one cell's modulus a fifth too high. The moduli are Voigt's averages, an upper bound. Neighbours are counted within 1.32 times the cation's usual distance to its three nearest anions, and their means are over the cations. The mean bond length averages each kind of bond's median. The formation energy is from the elements' crystals and molecules, whose runs had their own cutoff and k-meshes, with no correction. The electrons' responses are plain r²SCAN's. The spectrum is of independent electrons on a finer mesh, with the empty bands raised by HSE06's shift. Tauc's line is fitted where α is 30,000 to 200,000 per cm, and no gap is given where it ends well below the cells' lowest transitions. The index is at 633 nm, from ε∞ in a finite field, with that spectrum's dispersion.", "check_against_measurements": {"summary": "Against measurements on dense films and bulk glasses of oxides and oxynitrides, this method's mean error, and its root-mean-square error in a change, were: density 1% low and 5% (45 cases); Young's modulus 18% low and 21% (29 cases); index 1% high and 3% (34 cases); dielectric constant κ 3% low and 37% (76 cases); Tauc gap 13% low and 23% (31 cases, and 1 with no value). Over amorphous materials of all sorts, they were 1% high and 2% for 50 bond lengths, and 1% high and 13% for 53 coordination numbers. No formation energy or thermal conductivity was compared.", "properties": {"density": {"bar": "met", "least_change_taken_as_resolved": "12%"}, "Young's modulus": {"bar": "missed, with an error in a change of 21% (23% among films), against a bar of 11% and 64% for predicting no change", "least_change_taken_as_resolved": "26%"}, "refractive index": {"bar": "missed, with an error in a change of 4.1% among films, against a bar of 3.5% and 19% for predicting no change", "least_change_taken_as_resolved": "7%"}, "dielectric constant κ": {"bar": "missed, with an error in a change of 37% (45% among films), against a bar of 15% and 90% for predicting no change", "least_change_taken_as_resolved": "57%"}, "Tauc gap": {"bar": "missed, with an error in a change of 23%, against a bar of 9% and 39% for predicting no change", "least_change_taken_as_resolved": "26%"}, "mean bond length": {"bar": "missed, with an error in a change of 2.7% among films, against a bar of 2% and 22% for predicting no change", "least_change_taken_as_resolved": "4%"}, "mean coordination number": {"bar": "missed, with an error in a change of 13% (15% among films), against a bar of 10% and 69% for predicting no change", "least_change_taken_as_resolved": "17%"}}}, "atoms_in_the_cell": {"Ge": 12, "Hf": 8, "O": 66, "Si": 3, "Ta": 8}, "density_g_per_cm3": 5.97, "youngs_modulus_gpa": 77.171, "mean_coordination": 5.032, "mean_bond_length_angstrom": 1.919, "formation_energy_ev_per_atom": -2.685, "static_dielectric_constant": 10.36, "refractive_index": 1.865, "tauc_gap_ev": 5.117, "bulk_modulus_gpa": 59.549, "shear_modulus_gpa": 30.051, "electronic_dielectric_constant": 3.38, "hse06_gap_between_levels_at_gamma_ev": 4.868, "failures": [], "structure_from_the_learned_potential": {"cubic_cell_side_angstrom": 11.188, "positions_angstrom": {"Ge": [[10.936, 9.206, 5.367], [6.528, 8.809, 3.196], [4.627, 2.739, 2.258], [3.92, 1.282, 5.088], [7.289, 8.074, 8.519], [7.183, 4.338, 1.252], [3.845, 10.187, 7.203], [2.641, 7.774, 5.585], [7.98, 9.537, 5.722], [0.454, 0.691, 10.4], [1.781, 5.566, 7.927], [4.102, 8.587, 1.376]], "Hf": [[0.963, 8.877, 8.428], [8.634, 5.381, 9.844], [3.71, 4.575, 5.246], [3.947, 0.287, 10.567], [8.761, 1.878, 10.496], [10.157, 0.286, 7.422], [2.73, 5.7, 2.385], [2.837, 3.308, 10.601]], "O": [[5.943, 2.918, 7.141], [8.508, 3.226, 6.404], [6.897, 9.951, 4.439], [0.49, 5.001, 6.896], [5.849, 7.213, 9.07], [1.176, 6.254, 0.637], [4.87, 9.159, 2.832], [11.119, 2.02, 7.027], [0.256, 10.797, 0.528], [8.456, 3.778, 0.147], [5.671, 4.796, 5.386], [8.643, 7.04, 8.757], [2.085, 1.268, 10.292], [4.366, 6.584, 1.288], [1.926, 4.351, 9.233], [10.465, 4.282, 1.975], [6.163, 2.951, 1.381], [5.387, 8.473, 0.103], [10.434, 3.988, 4.938], [6.788, 5.68, 0.086], [3.2, 6.542, 4.474], [10.972, 8.245, 1.77], [6.943, 4.85, 8.418], [2.506, 8.029, 1.997], [8.113, 5.672, 5.375], [2.111, 10.114, 7.475], [10.73, 2.108, 10.696], [6.739, 7.18, 3.727], [6.884, 2.322, 9.806], [3.804, 1.943, 0.898], [1.179, 8.446, 4.778], [4.622, 4.566, 10.13], [7.488, 4.775, 2.898], [4.313, 10.394, 8.896], [1.086, 10.486, 2.957], [8.534, 10.974, 6.447], [9.687, 6.233, 0.088], [4.001, 8.78, 6.092], [10.653, 9.261, 7.143], [7.514, 9.103, 1.762], [3.533, 2.737, 5.891], [8.412, 0.184, 0.279], [4.782, 1.553, 3.574], [0.785, 5.868, 3.088], [7.087, 8.534, 6.858], [2.407, 0.47, 4.783], [0.814, 6.712, 9.101], [0.454, 1.857, 3.486], [0.098, 10.784, 9.046], [4.336, 4.33, 2.996], [4.207, 2.092, 9.406], [4.672, 0.229, 6.277], [1.269, 8.62, 10.533], [1.842, 7.418, 7.141], [9.248, 6.603, 3.064], [3.288, 5.307, 7.056], [11.095, 10.994, 5.198], [9.059, 1.142, 8.731], [3.197, 6.884, 10.116], [9.699, 4.2, 8.667], [5.71, 11.181, 0.255], [2.112, 4.087, 3.965], [3.135, 10.041, 0.674], [9.342, 8.713, 4.877], [7.514, 9.422, 9.62], [2.487, 4.204, 1.095]], "Si": [[1.616, 7.001, 10.502], [0.978, 0.453, 4.081], [7.917, 6.067, 3.809]], "Ta": [[0.314, 3.805, 3.482], [7.123, 10.034, 0.171], [5.631, 3.236, 8.928], [10.332, 3.674, 6.918], [1.155, 9.42, 1.425], [10.579, 6.277, 1.755], [7.086, 4.443, 6.524], [5.028, 6.497, 10.622]]}}, "structure_relaxed_by_dft": {"cubic_cell_side_angstrom": 11.078, "positions_angstrom": {"Ge": [[10.787, 9.168, 5.288], [6.497, 8.606, 3.199], [4.753, 2.718, 2.275], [4.024, 1.255, 5.086], [7.058, 8.125, 8.364], [7.177, 4.377, 1.227], [3.905, 10.108, 7.209], [2.623, 7.757, 5.542], [7.838, 9.579, 5.606], [0.331, 0.713, 10.407], [1.709, 5.516, 7.847], [4.054, 8.463, 1.333]], "Hf": [[0.916, 8.844, 8.349], [8.507, 5.393, 9.594], [3.845, 4.6, 5.275], [3.949, 0.355, 10.526], [8.482, 1.797, 10.475], [9.999, 0.44, 7.355], [2.743, 5.706, 2.455], [2.634, 3.289, 10.646]], "O": [[6.055, 2.723, 7.209], [8.398, 2.906, 6.015], [6.825, 9.948, 4.253], [0.478, 4.957, 6.741], [5.655, 7.185, 8.856], [1.218, 6.112, 0.584], [4.823, 8.893, 2.835], [10.961, 2.122, 6.86], [0.11, 10.681, 0.624], [8.314, 3.785, 11.045], [5.81, 4.809, 5.604], [8.4, 7.073, 8.594], [1.983, 1.264, 10.485], [4.279, 6.46, 1.199], [1.792, 4.35, 9.233], [10.387, 4.24, 1.773], [6.325, 2.877, 1.466], [5.331, 8.342, 0.053], [10.485, 3.779, 4.476], [6.722, 5.716, 0.086], [3.249, 6.533, 4.437], [10.868, 8.147, 1.778], [6.694, 4.699, 8.592], [2.475, 7.89, 1.981], [8.327, 5.44, 5.411], [2.174, 10.064, 7.539], [10.47, 2.125, 10.663], [6.787, 7.087, 3.983], [6.494, 2.02, 9.92], [3.908, 2.068, 0.852], [1.133, 8.347, 4.741], [4.453, 4.451, 10.2], [7.438, 4.755, 2.897], [4.416, 10.342, 8.888], [1.353, 10.315, 2.95], [8.444, 11.006, 6.301], [9.597, 6.21, 11.054], [3.997, 8.727, 6.057], [10.531, 9.3, 7.06], [7.459, 8.771, 1.727], [3.737, 2.749, 5.861], [8.291, 0.096, 0.373], [4.809, 1.465, 3.518], [0.804, 5.8, 3.006], [6.851, 8.656, 6.733], [2.459, 0.492, 4.913], [0.684, 6.666, 8.98], [0.746, 1.752, 3.226], [0.048, 10.773, 8.978], [4.396, 4.319, 2.958], [3.87, 2.109, 9.256], [4.792, 0.216, 6.27], [1.208, 8.542, 10.435], [1.832, 7.377, 7.096], [9.207, 6.52, 3.049], [3.269, 5.225, 7.07], [11.013, 10.934, 5.039], [8.847, 1.248, 8.668], [3.119, 6.83, 9.905], [9.117, 4.451, 7.903], [5.581, 10.964, 0.496], [2.192, 4.139, 4.057], [3.098, 9.915, 0.628], [9.189, 8.656, 4.832], [7.356, 9.422, 9.5], [2.085, 3.919, 1.437]], "Si": [[1.555, 6.918, 10.349], [1.133, 0.409, 4.025], [7.96, 5.949, 3.903]], "Ta": [[0.639, 3.67, 3.044], [6.994, 9.832, 0.23], [5.454, 3.1, 8.923], [10.187, 3.716, 6.33], [1.147, 9.315, 1.39], [10.46, 6.193, 1.671], [7.231, 4.22, 6.67], [4.944, 6.39, 10.428]]}}, "run_times": ["melt and quench on the learned potential PET-MAD-S 1.6 (with VASP's single points, to correct its pressure), 6 runs (97 to 101 atoms): 7,468 to 16,866 s each on 4 vCPUs (AMD EPYC).", "r²SCAN+rVV10 relaxation in VASP, 6 runs (97 to 101 atoms): 704 to 4,331 s each on 16 vCPUs (AMD EPYC, Intel Xeon).", "r²SCAN response to a field in VASP, 4 runs (97 to 100 atoms): 1,411 to 2,512 s each on 16 vCPUs (AMD EPYC, Intel Xeon).", "r²SCAN+rVV10 force constants in VASP, 4 runs (97 to 100 atoms): 1,061 to 1,282 s each on 16 vCPUs (AMD EPYC, Intel Xeon).", "r²SCAN+rVV10 elastic constants in VASP, 6 runs (97 to 101 atoms): 1,578 to 3,255 s each on 16 vCPUs (AMD EPYC, Intel Xeon).", "HSE06 levels in VASP, 4 runs (97 to 100 atoms): 176 to 364 s each on 16 vCPUs (AMD EPYC, Intel Xeon).", "r²SCAN optical spectrum in VASP, 4 runs (97 to 100 atoms): 771 to 1,019 s each on 16 vCPUs (AMD EPYC)."]}